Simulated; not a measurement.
{"formula": "C8H22I6N2Sn2", "space_group": "C2/c", "property": "Bader charges", "method": {"name": "r²SCAN+rVV10, with Bader's analysis of the density", "program": "our DFT code", "known_error": "In our tests on over 100 crystals, our DFT code's and VASP's mean charges of an element differed by 0.01 e in the median, and by about 0.3 e at most, in perchlorates, where our DFT code's match a calculation with all the electrons."}, "notes": ["Sites are numbered by element in the order of the structure's list, and are given only where an element's atoms differ by 0.05 e or more.", "A Bader charge is not an oxidation state: in a salt it's usually smaller, and in an alloy it also counts how the atoms share the space.", "Our own script averages the atoms' charges, and gives any maximum of the density on a bond between two like atoms of a non-metal or metalloid to those atoms.", "The values leave out spin–orbit coupling.", "The remaining notes are on the crystal's structure and ground state.", "The gap in r²SCAN+rVV10 is typically 20 to 30% too narrow, by our tests.", "With spin–orbit coupling a gap in r²SCAN+rVV10 is usually too narrow, so it needn't be nearer the real one than the gap without."], "caution": "The crystal's structure or ground state is in some doubt; see the notes after the results.", "structure": {"cell": {"a": 21.058, "b": 13.374, "c": 8.639, "beta": 109.21}, "sites": [["N", "8f", 0.1493, 0.2249, 0.185], ["H", "8f", 0.0274, 0.3974, 0.0497], ["H", "8f", 0.0501, 0.4392, 0.7094], ["H", "8f", 0.0501, 0.3336, 0.2375], ["H", "8f", 0.067, 0.4912, 0.3907], ["H", "8f", 0.1, 0.2075, 0.1694], ["H", "8f", 0.1261, 0.3172, 0.9782], ["H", "8f", 0.1426, 0.478, 0.136], ["H", "8f", 0.1646, 0.4118, 0.3204], ["H", "8f", 0.1691, 0.1676, 0.1349], ["H", "8f", 0.1744, 0.2266, 0.3093], ["H", "8f", 0.2087, 0.3302, 0.1189], ["Sn", "8f", 0.0982, 0.0835, 0.6298], ["C", "8f", 0.0374, 0.4914, 0.2598], ["C", "8f", 0.059, 0.4024, 0.1788], ["C", "8f", 0.1328, 0.4085, 0.1914], ["C", "8f", 0.1559, 0.3232, 0.1077], ["I", "4e", 0, 0.1148, 0.25], ["I", "4e", 0, 0.7911, 0.25], ["I", "8f", 0.1663, 0.2721, 0.6219], ["I", "8f", 0.2003, 0.0247, 0.9659]], "relaxed_in": "r²SCAN+rVV10", "starting_structure": "a measured one from the Crystallography Open Database"}, "values": {"mean_charges_e": {"N": -1.11, "H": 0.14, "Sn": 0.95, "C": 0.08, "I": -0.56}, "charges_of_unlike_sites_e": {"H1": 0.0, "H2": 0.0, "H3": -0.01, "H4": -0.01, "H5": 0.45, "H6": 0.06, "H7": 0.03, "H8": 0.02, "H9": 0.46, "H10": 0.46, "H11": 0.07, "C1": 0.03, "C2": 0.01, "C3": 0.02, "C4": 0.26, "I1": -0.61, "I2": -0.54, "I3": -0.55, "I4": -0.56}, "mean_basin_volumes_Å3": {"N": 12.8, "H": 5.8, "Sn": 26.7, "C": 8.3, "I": 50.0}}, "ground_state": {"method": "r²SCAN+rVV10", "program": "our DFT code", "energy_above_hull_meV_per_atom": 34, "magnetic_order": "none"}, "notes_on_the_results": {"notes": ["The remaining notes are on the crystal's structure and ground state.", "The ground state's band edges weren't searched for again with spin–orbit coupling, so its gap with that may be too wide."]}, "run_times": {"this_property": ["Our DFT code, r²SCAN+rVV10 single point with Bader charges (80 atoms, 36 k-points): 43 s on 16 vCPUs (AMD EPYC)."]}}